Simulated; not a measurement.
{"property": "capture of carriers at a defect's level", "host": "crystalline InGaZnO₄, with Ga and Zn ordered in rows", "formula": "InGaZnO4", "space_group": "P2/m", "defect": "Sn on a site of Ga next to an interstitial O", "symbol": "Sn_Ga–O_i", "level": "(+1/0)", "method": "Every value is calculated by DFT, and not measured, in our plane-wave PAW DFT code. Each is under its method's name: the screened hybrid HSE06; DD-r²SCAN, which is r²SCAN with a share of 1/ε∞ = 0.247 of unscreened exact exchange; the middle-range hybrid HISS; or plain r²SCAN, whose gap is too narrow. The cell has 168 sites, on r²SCAN's lattice, with one mean-value k-point and smooth cutoffs centred on 510 eV (HSE06 and HISS) and 540 eV (DD-r²SCAN and r²SCAN). Each charge's start came from a search of many sites, shapes and spins in r²SCAN and HSE06, on an earlier build. HSE06 relaxed those starts. To find two states that a downhill path joins, one charge's structure is then given the other charge and relaxed. Each method relaxed both states at those spins, and followed each along the line through the minima, with closed shells kept unpolarised. Lower electronic states were searched for at both minima's structures, and not at the other points. The points take a looser SCF tolerance than the default, which moved a test's energy by under 0.2 meV. Where the carrier leaves its orbital on the defect, the difference of the two curves is extended as a straight line. Levels have Kumagai and Oba's correction (Phys. Rev. B 89, 195205), and count from that method's own band edges. The ions beyond the cell are added, as a second vibration that a point charge displaces, to the relaxation energies, Huang–Rhys factors, light, barriers and cross-sections. Cross-sections follow Alkauskas, Yan and Van de Walle (Phys. Rev. B 90, 075202), on each method's anharmonic curves. All take HSE06's electron–phonon coupling with the bands within 26 meV of the edge, uncorrected for the cell's charge, and a point charge's Sommerfeld factor at HSE06's harmonic mean mass. That analysis is by our own code. There is no spin–orbit coupling, dispersion term, vibrational entropy or narrowing of the gap by vibrations.", "lab_check": {"result": "This kind missed most of the marks that were set before it was compared with measurements. Only its levels passed. The figures are HSE06's, mostly for Si, Ge and GaN, and no gate oxide or silicon nitride was checked.", "levels": "Passed in HSE06 and DD-r²SCAN, and missed in the other two. 55 of 57 were found, and missed by 0.13 eV on average (10% of the gap), and by up to 0.67. DD-r²SCAN's missed by 0.13, HISS's by 0.18 and r²SCAN's by 0.28. Differences within a host missed by 0.14 eV, which is 90% of their mean size, though those over 0.2 eV had the right sign in 93% of pairs. The only three in oxides (Ga₂O₃ and ZnO) were all about 0.4 eV too shallow (34 to 71% of their depth). HSE06's gaps of GaN and AlN are 8% too narrow, and the other hybrids' 5 to 16% too wide. Oxides' gaps may be further off.", "relaxation_energies": "Missed. 20 were too large by 0.17 eV on average (53% of the measured mean), as an offset and not a factor, and the other hybrids' were larger still. In GaN about 0.07 eV of that comes from how the measured ones are defined. Changes within a host were good to 28%, and those over 0.1 eV had the right sign in 96% of pairs. Ten phonon energies were 37% too low, largely as they leave out the ions beyond the cell.", "light": "Missed. All 16 energies were too low, by 0.45 eV on average (17%; DD-r²SCAN's missed by 12% and HISS's by 11%) and by up to 1.3 in ZnO, though changes over 0.2 eV within a host all had the right sign. Ten widths in GaN were within 11% on average, but their order was unreliable.", "cross_sections": "Missed badly. 30 of 44 got a value. The 16 that release under three times their relaxation energy were off by a median factor of 10, and by up to 10⁵. The other 14 were off by a median factor of about 6,000, and by up to 10¹⁰ or more, nearly all too low, as were all 7 at attractive centres.", "barriers": "Missed. The cross-sections' own had a value for only 11, which missed by 0.02 eV on average, or as much as their size. Of the 16 classical barriers on the curves, 8 were under 0.1 eV, and the rest were 0.12 to 2.3 eV. So a high barrier or a small cross-section here doesn't show that the real capture is slow."}, "known_error": "A random sample, of 69 levels of 25 defects, was repeated in HSE06 in a cell about twice as large, at one k-point. In gaps over 2 eV the levels moved by 0.3% of the gap on average, the relaxation energies by 1.5% of their mean and the barriers by 5% of theirs. In narrower gaps those were 1.3%, 7% and 27%, the last mostly in a few cases. Cross-sections typically moved under twofold, but at worst by over 10⁵ (in Ge). By the later, fuller set of those repeats, about one in nine distances between the minima, and one in seven Huang–Rhys factors, moved by 10% or more. Searching 26 crossings in all coordinates changed their barriers by about 20% of their mean, and lowered 5 by over 0.1 eV. In a small cell, VASP's HSE06 repeated 172 sums of the two relaxation energies to 0.3% of their mean in the wider gaps, and to 0.5% in the narrower. In one more it ended in another electronic state, and was 55% higher. A barrier that rests on an extended curve is rough. Searching 61 defects again, with three times the random moves, found a lower state at 7 of their 183 stable charges (4%).", "definitions": "Q is the mass-weighted distance along the straight line from the higher charge's minimum (x = 0) to the lower's (x = 1). A charge's relaxation energy is its energy at the other's structure above its own minimum. Its phonon energy is from the cell's curvature along Q about that minimum, and its Huang–Rhys factor counts the phonons in its relaxation. A barrier on the curves is the least classical energy at which the two states meet, with the carrier at its band's edge. Tunnelling or a crossing off the line can make a real activation energy far lower, and a repulsive centre's field adds to it. Marcus's is (released − λ)²/4λ, for the mean relaxation energy λ, where the two are within twofold. A capture is inverted if it releases more than the final charge's relaxation energy. Light's energies are vertical ones, between the level and that band's edge. They're given where they lie in the gap and both charges keep the carrier on the defect, and don't show that it glows. A width is at half height, for a Gaussian. It takes one vibration along the line for all those in the cell, and so is narrower than they would give wherever soft and stiff ones both take part. A cross-section is for direct capture by many phonons alone, into one final structure, and is the coefficient over √(3kT/m), with the density-of-states mass. It leaves out capture through excited or hydrogen-like states, other vibrations, Auger capture and light, so a real one can be far larger. The carrier is taken to be in its band, though many oxides trap holes by themselves. A host's atom between the sites, with an empty site beside it, has sometimes just swung aside by about 1 Å, with its bonds whole. A small v is a vacancy.", "notes_with_values_in_HSE06_unless_they_name_another_method": ["Some of these results are doubtful; see the notes after them."], "band_gap_eV": {"HSE06": 3.02, "DD-r²SCAN": 4.08, "HISS": 4.04, "r²SCAN": 1.79}, "level_above_valence_band_eV": {"HSE06": 2.25, "DD-r²SCAN": 2.71, "HISS": 2.97, "r²SCAN": 0.99}, "distance_between_the_minima_u½Å": {"HSE06": 5.91, "DD-r²SCAN": 5.92, "HISS": 6.08, "r²SCAN": 5.89}, "longest_move_of_an_atom_Å": {"HSE06": 0.82, "DD-r²SCAN": 0.82, "HISS": 0.85, "r²SCAN": 0.8}, "part_of_each_relaxation_energy_from_ions_beyond_the_cell_eV": 0.26, "states": [{"charge": 1, "net_spin_μB": 0, "structure_in_HSE06": "One Sn lies on a 5-fold site of Ga, with 5 O at 1.97 to 2.12 Å. One O lies 0.89 Å from a 4-fold site of O, with 1 O at 1.44 Å, 1 Ga at 1.85 Å and 1 In at 2.40 Å. Those two atoms are 4.23 Å apart. Of the host's other atoms, these have drawn apart: Ga–O from 1.87 to 2.88 Å.", "relaxation_energy_eV": {"HSE06": 2.85, "DD-r²SCAN": 3.02, "HISS": 3.44, "r²SCAN": 1.81}, "phonon_energy_meV": {"HSE06": 44, "DD-r²SCAN": 45, "HISS": 48, "r²SCAN": 40}, "Huang_Rhys_factor": {"HSE06": 62.0, "DD-r²SCAN": 65.0, "HISS": 70.0, "r²SCAN": 42.0}}, {"charge": 0, "net_spin_μB": 1, "structure_in_HSE06": "One Sn lies on a 5-fold site of Ga, with 6 O at 2.00 to 2.22 Å. One O lies between the sites, with 2 Zn at 1.98 to 1.99 Å, 5 O at 2.14 to 2.52 Å, 1 Ga at 2.20 Å and 1 Sn at 2.22 Å. Those two atoms are 2.22 Å apart. Of the host's other atoms, these have drawn together: In–O from 3.38 to 2.37 Å.", "relaxation_is_a_rough_one_from_an_extended_curve_in": "HSE06, DD-r²SCAN, HISS and r²SCAN", "relaxation_energy_eV": {"HSE06": 3.75, "DD-r²SCAN": 3.85, "HISS": 4.36, "r²SCAN": 3.22}, "phonon_energy_meV": {"HSE06": 33, "DD-r²SCAN": 35, "HISS": 38, "r²SCAN": 32}, "Huang_Rhys_factor": {"HSE06": 110.0, "DD-r²SCAN": 110.0, "HISS": 110.0, "r²SCAN": 95.0}}], "electron_capture": {"reaction": "Sn_Ga–O_i(+1) + e⁻ → Sn_Ga–O_i(0)", "centre": "attractive", "energy_released_eV": {"HSE06": 0.77, "DD-r²SCAN": 1.37, "HISS": 1.07, "r²SCAN": 0.8}, "barrier_rests_on_an_extended_curve_in": "HSE06, HISS and r²SCAN", "Marcus's_barrier_eV": {"HSE06": 0.49, "DD-r²SCAN": 0.31, "HISS": 0.51, "r²SCAN": 0.29}, "no_cross_section": "No usable electron–phonon coupling was obtained."}, "hole_capture": {"reaction": "Sn_Ga–O_i(0) + h⁺ → Sn_Ga–O_i(+1)", "centre": "neutral", "energy_released_eV": {"HSE06": 2.25, "DD-r²SCAN": 2.71, "HISS": 2.97, "r²SCAN": 0.99}, "barrier_on_the_curves_eV": {"DD-r²SCAN": 0.03, "HISS": 0.05}, "Marcus's_barrier_eV": {"HSE06": 0.08, "DD-r²SCAN": 0.04, "HISS": 0.05, "r²SCAN": 0.23}, "no_cross_section": "No usable electron–phonon coupling was obtained."}, "agreement_between_methods": {"the_level_lies": {"in the gap's upper half": "HSE06, DD-r²SCAN, HISS and r²SCAN"}, "the_lower_barrier_on_the_curves_is": {"the hole's": "HSE06, DD-r²SCAN, HISS and r²SCAN"}, "the_electron's_capture_is": {"not inverted": "HSE06, DD-r²SCAN, HISS and r²SCAN"}, "the_hole's_capture_is": {"not inverted": "HSE06, DD-r²SCAN, HISS and r²SCAN"}, "range_of_λ_among_the_hybrids_as_percent_of_its_mean": 17}, "atoms_in_HSE06": {"orbital_that_takes_the_carrier": "By Löwdin's projections at x = 0.43 and one k-point, which can make like atoms differ, it has 41% on O1 (mostly p), 39% on O2 (mostly p) and 6% on O8 (mostly p), and 1% on the half of the atoms that is furthest from the defect.", "bonds_and_near_distances_that_change_most_Å_from_+1_to_0": ["Sn1–O2 3.169 → 2.216", "O1–O2 1.442 → 2.136", "Zn2–O1 2.404 → 2.145", "Zn1–O1 2.354 → 2.143", "Ga2–O10 2.222 → 2.332", "O5–Zn2 1.967 → 2.076"], "columns": "atom | place at x = 0, in Å from the defect's middle | move to x = 1, in Å | moments at x = 0 and 1, in μB | Bader charges likewise", "nearest_atoms": ["O1 | 1.83 1.04 -0.26 | -0.10 -0.03 0.01 | 0.00 0.49 | -0.74 -1.03", "Sn1 | -1.83 -1.04 0.26 | 0.22 0.13 0.08 | 0.00 0.01 | 2.54 2.57", "O2 | 0.88 0.54 0.71 | -0.66 -0.39 0.29 | 0.00 0.37 | -0.73 -1.10", "Ga1 | 3.35 1.95 0.24 | -0.10 -0.06 0.01 | 0.00 0.01 | 2.00 1.99", "O3 | -3.51 -2.02 0.54 | 0.14 0.09 0.02 | 0.00 0.00 | -1.32 -1.33", "O4 | -0.21 -2.15 0.45 | 0.06 -0.11 -0.02 | 0.00 0.01 | -1.32 -1.33", "O5 | -1.98 0.92 0.48 | -0.07 0.11 0.01 | 0.00 0.01 | -1.32 -1.33", "O6 | -1.81 -1.03 -1.74 | 0.06 0.04 0.04 | 0.00 0.00 | -1.32 -1.33", "O7 | -1.85 -1.06 2.38 | 0.05 0.03 0.07 | 0.00 0.01 | -1.33 -1.33", "O8 | 3.39 1.96 -1.71 | -0.03 -0.01 0.00 | 0.00 0.08 | -1.31 -1.29", "Zn1 | 1.51 -1.26 0.11 | 0.01 0.18 0.03 | 0.00 0.00 | 1.38 1.38", "In1 | 1.53 0.89 -2.64 | -0.01 0.00 0.03 | 0.00 0.00 | 2.01 2.00", "Zn2 | -0.36 1.97 0.10 | 0.17 -0.09 0.03 | 0.00 0.00 | 1.37 1.38", "O9 | 1.44 -1.13 -1.84 | 0.01 -0.01 0.00 | 0.00 0.00 | -1.30 -1.30", "Ga2 | -3.58 1.87 0.21 | -0.04 0.03 -0.04 | 0.00 0.00 | 1.99 1.99", "O10 | -3.54 1.82 2.43 | -0.04 0.03 0.07 | 0.00 0.00 | -1.33 -1.34"]}, "curves_in_HSE06": {"columns": "x | Q in u½Å | the cell's energy in eV above its own minimum, of Sn_Ga–O_i(+1) | of Sn_Ga–O_i(0). Brackets mark a point that the curve leaves out, as one charge's electrons are changing their state there or before it, and a dash one that wasn't obtained.", "points": ["-0.44 | -2.63 | 2.653 | (3.953)", "-0.35 | -2.06 | 1.445 | (2.749)", "-0.25 | -1.46 | 0.638 | (1.944)", "-0.15 | -0.90 | 0.214 | (1.523)", "0.00 | 0.00 | 0.000 | (1.310)", "0.14 | 0.84 | 0.136 | (1.444)", "0.29 | 1.69 | 0.462 | (1.708)", "0.43 | 2.53 | 0.886 | 1.197", "0.57 | 3.38 | 1.342 | 0.669", "0.71 | 4.22 | 1.789 | 0.303", "0.86 | 5.07 | 2.207 | 0.080", "1.00 | 5.91 | 2.593 | 0.000", "1.19 | 7.05 | 3.089 | 0.185", "1.34 | 7.90 | (3.617) | 0.657", "1.47 | 8.66 | (4.398) | 1.461", "1.58 | 9.36 | – | 2.665"]}, "host_crystal": {"primitive_cell_Å": ["6.6346 0.0248 0.0275", "-1.6479 2.8543 0.0000", "1.6985 0.9806 8.6074"], "supercell_matrix": [[-2, -3, 1], [0, 3, -1], [-1, -3, -1]], "nearest_image_Å": 13.2, "means_over_directions_in_r²SCAN": {"optical_permittivity": 4.05, "static_permittivity": 11.9, "mean_longitudinal_optical_phonon_meV": 70}, "masses_of_one_band_and_valley_in_HSE06": {"electron": {"density_of_states": 0.25, "harmonic_mean": 0.25}, "hole": {"density_of_states": 2.1, "harmonic_mean": 1.7}}}, "notes_on_the_results": {"notes_with_values_in_HSE06_unless_they_name_another_method": ["At the other charge's structure Sn_Ga–O_i(+1) has a lower electronic state than the one whose values are given: by 0.49 eV in HSE06 (net spin 2 μB), 0.68 eV in DD-r²SCAN (net spin 2 μB), 0.63 eV in HISS (net spin 2 μB) and 0.40 eV in r²SCAN (net spin 2 μB).", "In Sn_Ga–O_i(+1) the parts have moved apart.", "Sn_Ga–O_i(0) is never the lowest charge (a negative U), by at least 0.26 eV: +1 and -1 are equal at 1.95 eV from the valence band's edge.", "In the search for starts this pair at +1 lay above its separated parts at every Fermi level, so there it isn't bound, and would last only while they can't move.", "In HSE06, DD-r²SCAN, HISS and r²SCAN an atom moves by over 0.6 Å, so one straight vibration describes the change only roughly."]}, "run_times": ["HSE06 relaxation and search for lower electronic states in our DFT code, 3 runs (169 atoms): 26 to 33 s each on one H100.", "HSE06 in our DFT code: both charges' relaxations, the points of both curves, and the searches for lower electronic states (169 atoms): 301 s on one H100.", "HSE06 relaxation of the perfect supercell, and band edges in the primitive cell, in our DFT code (168 atoms): 20 s on one H200.", "DD-r²SCAN in our DFT code: both charges' relaxations, the points of both curves, and the searches for lower electronic states (169 atoms): 434 s on one H100.", "DD-r²SCAN relaxation of the perfect supercell, and band edges in the primitive cell, in our DFT code (168 atoms): 27 s on one H200.", "HISS in our DFT code: both charges' relaxations, the points of both curves, and the searches for lower electronic states (169 atoms): 414 s on one H100.", "HISS relaxation of the perfect supercell, and band edges in the primitive cell, in our DFT code (168 atoms): 41 s on one H200.", "r²SCAN in our DFT code: both charges' relaxations, the points of both curves, and the searches for lower electronic states (169 atoms): 1,467 s on 32 vCPUs (Intel Xeon 6975P-C).", "r²SCAN relaxation of the perfect supercell, and band edges in the primitive cell, in our DFT code (168 atoms): 18 s on 32 vCPUs (AMD EPYC)."]}